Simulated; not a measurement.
{"formula": "Fe5Rh6Zn", "space_group": "Immm", "property": "magnetic moments under pressure", "method": {"name": "r²SCAN, from cells of slightly less and more volume with the shape and atoms relaxed, at 0 K", "program": "dft", "known_error": "In our tests of r²SCAN on three strongly magnetic metals, the net moment's fall with pressure was within 12% of the measured one in two of them, but three times too small in YFe₂, and in 29 crystals whose d ln m/d ln V was 1 or more, another meta-GGA found no magnetic order in half, and typically differed by a factor of two in the rest."}, "notes": ["The remaining notes are on the crystal's structure and ground state.", "r²SCAN puts the magnetic metals Cr, Fe and Co too low in energy beside many of their compounds, so one that has been made can seem unstable, most of all where that element is among its competing phases.", "r²SCAN can give a metal moments that are too large, or that the real one lacks, and can choose the wrong order."], "caution": "The crystal's structure or ground state is in some doubt; see the notes after the results.", "values": {"log_moment_slope_with_log_volume": 0.27, "hydrostatic_bulk_modulus_GPa": 212}, "structure": {"cell": {"a": 4.237, "b": 5.972, "c": 12.701}, "sites": [["Fe", "2a", 0, 0, 0], ["Fe", "4i", 0, 0, 0.3346], ["Fe", "4j", 0.5, 0, 0.1664], ["Rh", "4h", 0, 0.2533, 0.5], ["Rh", "8l", 0, 0.2483, 0.1684], ["Zn", "2d", 0.5, 0, 0.5]], "relaxed_in": "r²SCAN", "starting_structure": "a calculated one from the Alexandria database"}, "ground_state": {"method": "r²SCAN", "program": "dft", "energy_above_hull_meV_per_atom": 3, "magnetic_order": "ferromagnetic"}, "notes_on_the_results": {"notes": ["With 2% less and more volume (steps of 0.02 in ln V), and the shape and atoms relaxed, in the same magnetic order, the pressure changes by +4.45 and −4.04 GPa, which is a bulk modulus of 212 GPa. Each 1% of volume changes a by 0.34%, b by 0.33% and c by 0.34%.", "The integral of the spin density's size, which is 2.03 μB per atom, changes by −0.55% when squeezed and by +0.54% when stretched, so d ln m/d ln V is 0.27. The net moment changes by −0.073 and +0.069 μB per formula unit.", "The remaining notes are on the crystal's structure and ground state.", "The ground state leaves out spin–orbit coupling, which is strong on Rh, and can change or remove the moments, and with them the order and any gap."]}, "run_times": {"this_property": ["r²SCAN relaxation in a fixed cell, 8 runs (12 atoms, 540 k-points, spin-polarised): from 29 s (2 steps) to 79 s (3 steps) on 16 vCPUs (Intel Xeon), summing to 6.7 min."]}}